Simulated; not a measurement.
{"formula": "ZnTi6N4", "space_group": "Cmcm", "property": "plasma frequency and Fermi velocity", "method": {"name": "r²SCAN", "program": "The DFT code and BoltzTraP2 26.3.1", "known_error": "In our tests on 28 metals, its plasma frequencies missed the measured ones by 13% in the median and were mostly too high, most of all in the magnets Fe and FeSn, at 1.7 and 2.6 times the measured."}, "notes": ["BoltzTraP2 interpolated the bands from 404 irreducible k-points. The sums over the Fermi surface are at 300 K, without spin–orbit coupling. The plasma frequency is Drude's, unscreened. All electrons are taken to have one mean free path λ, which isn't calculated. Correlations that make electrons heavier are left out."], "structure": {"cell": {"a": 3.057, "b": 10.205, "c": 15.853}, "sites": [["Zn", "4c", 0, 0.1619, 0.25], ["Ti", "4a", 0, 0, 0], ["Ti", "4c", 0, 0.8605, 0.25], ["Ti", "8f", 0, 0.2791, 0.0792], ["Ti", "8f", 0, 0.464, 0.6474], ["N", "8f", 0, 0.0915, 0.6211], ["N", "8f", 0, 0.3619, 0.5395]], "relaxed_in": "r²SCAN", "starting_structure": "a calculated one from the Alexandria database"}, "values": {"plasma_frequency_eV": 2.62, "rms_fermi_velocity_1e5_m_per_s": 2.47, "resistivity_times_mean_free_path_1e-16_ohm_m2": 20.1, "lowest_plasma_frequency_eV": 1.85, "highest_plasma_frequency_eV": 2.94, "resistivity_times_mean_free_path_along_best_axis_1e-16_ohm_m2": 16.7, "resistivity_times_mean_free_path_along_worst_axis_1e-16_ohm_m2": 29.7}, "ground_state": {"method": "r²SCAN", "program": "dft", "energy_above_hull_meV_per_atom": 25, "magnetic_order": "none"}, "notes_on_the_results": {"notes": ["The plasma frequency is 2.94 eV along a, 2.92 along c and 1.85 along b, with a root mean square of 2.62. On their own k-mesh, these sums have 0.48 states per eV and atom at the Fermi level.", "The resistivity times λ is 16.7 × 10⁻¹⁶ Ω m² along a, 17.9 along c and 29.7 along b, with a harmonic mean of 20.1."]}, "run_times": {"this_property": ["r²SCAN single point with band energies, 5 runs (22 atoms, 216 k-points): from 18 s (bands at 72 k-points) to 47 s (bands at 404 k-points) on 16 vCPUs (AMD EPYC), summing to 2.7 min.", "BoltzTraP2, band interpolation and Boltzmann transport, 3 runs (22 atoms, 12 bands): from 3 s (72 irreducible k-points) to 5 s (404 irreducible k-points) on 4 vCPUs (AMD EPYC), summing to 12 s.", "Together these used 44 vCPU-minutes."]}}